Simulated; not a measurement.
{"formula": "Ba2AuIn4Ge3", "space_group": "P-4m2", "property": "optical response and colour of a metal", "method": {"name": "r²SCAN", "program": "dft", "known_error": "In our tests on 21 metals, its reflectance near 633 nm missed the measured one by 4 percentage points in the median, but by 19 to 28 in copper, TiN and AuAl₂, and in an earlier test by 38 in VN."}, "notes": ["The spectrum is that of independent particles, without local fields or spin–orbit coupling. The free electrons' damping isn't calculated, but taken as 0.1 eV. The transitions between bands are smeared by 0.1 eV, and their lifetimes, which would smooth peaks and dips, are left out.", "A reflectance is a flat surface's at normal incidence, and the colour is that of its mirror reflection in daylight. They and ε are means over polarisations. The film is free-standing and has that mean ε, and the sunlight is AM1.5G. The sphere is far smaller than the wavelength, and a value for a range is a mean over photon energy.", "The lowest plasmon is taken as the first energy at which ε₁ rises through zero with an ε₂ under 2, or under 5 if that zero is sharp. The strongest peak of energy loss can lie far higher. Over 8 eV ε₁ often grazes zero, so the plasmon can be many eV wide, and another zero could have counted. Its energy hasn't been tested against measurement."], "values": {"unscreened_plasma_energy_of_free_electrons_eV": 3.14, "least_unscreened_plasma_energy_over_polarisations_eV": 1.24, "polarisation_of_plasmon_and_onset": "across c", "lowest_plasmon_eV": 11.16, "interband_onset_eV": null, "reflectance_percent": {"450 nm": 57, "550 nm": 57, "633 nm": 56, "650 nm": 56}, "permittivity_at_633_nm": {"ε1": -0.74, "ε2": 20}, "interband_ε2": {"0.5 eV": 64, "0.75 eV": 45, "1 eV": 32, "1.25 eV": 27, "1.5 eV": 26, "2 eV": 20, "3 eV": 15, "5 eV": 5.7}, "plasmonic_quality_−ε1/ε2_at_633_nm": 0.04, "colour_CIELAB": {"L*": 80, "a*": -1, "b*": 0, "C*": 1}, "sunlight_absorbed_by_an_opaque_piece_percent": 39, "daylight_through_a_10_nm_film_percent": 21, "width_of_hyperbolic_range_eV": 0.0, "absorption_of_a_small_sphere_in_water_um2_per_um3": {"400 to 700 nm": 15, "700 to 1350 nm": 4.8}, "mean_interband_ε2_from_800_to_2500_nm": 37}, "structure": {"cell": {"a": 4.971, "c": 10.908}, "sites": [["Ba", "2g", 0, 0.5, 0.2375], ["Au", "1a", 0, 0, 0], ["In", "1c", 0.5, 0.5, 0.5], ["In", "1d", 0, 0, 0.5], ["In", "2g", 0, 0.5, 0.881], ["Ge", "1b", 0.5, 0.5, 0], ["Ge", "2g", 0, 0.5, 0.629]], "relaxed_in": "r²SCAN", "starting_structure": "a calculated one from the Alexandria database"}, "ground_state": {"method": "r²SCAN", "program": "dft", "energy_above_hull_meV_per_atom": 73, "magnetic_order": "none"}, "notes_on_the_results": {"notes": ["The free electrons' plasma energy is 3.14 eV (3.7 across c and 1.2 along c). The plasmon is given for light polarised across c, where the crystal conducts best. With the transitions between bands, the lowest plasmon lies at 11.16 eV, where that polarisation's ε₁ rises through zero and ε₂, with the free electrons' part, is 0.54.", "For light polarised across c, the ε₂ of the transitions between bands is already over 1 at 0.3 eV, the lowest energy that is looked at, so no onset is given. A clear window, in which it stays under 1 just above the plasmon, is looked for only where the plasmon lies under 5 eV.", "At 633 nm, by axis, ε is −4.5 + 20i across c and 6.8 + 22i along c. Depending on the polarisation, it reflects 58% across c and 51% along c, a contrast of 7 points.", "The absorption of a small sphere of it in water has no strong, clear peak between 0.5 and 5 eV, but rises to 91 μm² per μm³ by 5 eV. The sphere's plasmon needs ε₁ near −3.5 and a small ε₂.", "From 0.3 eV, the lowest energy that is looked at, to 2.50 eV, ε₁ is negative for one polarisation and positive for another. But to count as hyperbolic it has to be larger in size than ε₂ in both, and no such range is 0.05 eV wide. Within that stretch it comes nearest at 0.48 eV, where ε is −75 + 90i across c and 28 + 41i along c."]}, "run_times": {"this_property": ["r²SCAN single point with independent-particle optics (10 atoms, 216 k-points, 152 bands, k·p interpolation between the k-points): 2.2 min on 4 vCPUs (AMD EPYC)."]}}